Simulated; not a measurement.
{"formula": "Sc4Mg3Au", "space_group": "P4/mmm", "property": "magnetic ground state among collinear orders", "method": {"name": "r²SCAN", "program": "dft", "known_error": "On metals with no moment on V to Ni or in an f shell in our tests, it told rightly whether a magnet has a net moment or is an antiferromagnet in 4 of 7, gave moments to 7 of 18 that have no magnetic order, and made weak magnets' moments several times too large. Its competing phases and elements may have used any of our builds. Put on one zero, their energies agreed within 0.13 meV per atom in nine of ten, but about one magnetic run in fifty ended in another state."}, "notes": ["The moments are spins alone, and a site's is that within a sphere whose radius is about 0.4 of its atom's shortest bond.", "A label such as Sc1 counts that element's sites, in the structure's order.", "The values with spin–orbit coupling rest on a further run, with no atom moved and the spins started along c. All the others leave it out."], "caution": "Some of these results are doubtful; see the notes after them.", "structure": {"cell": {"a": 3.523, "c": 14.222}, "sites": [["Sc", "2g", 0, 0, 0.132], ["Sc", "2g", 0, 0, 0.3895], ["Mg", "1c", 0.5, 0.5, 0], ["Mg", "2h", 0.5, 0.5, 0.2584], ["Au", "1d", 0.5, 0.5, 0.5]], "relaxed_in": "r²SCAN", "starting_structure": "a calculated one from the Alexandria database"}, "values": {"magnetic_order": "antiferromagnetic", "kind_of_order_is_decided_in_this_method": false, "net_moment_μB_per_formula_unit": 0.0, "site_moments_μB": {"Sc1": [0.19, -0.19]}, "with_spin_orbit": {"sizes_of_spin_moments_μB": {"Sc": {"from": 0.0, "to": 0.19}}}, "without_it_on_the_same_k_points": {"sizes_of_spin_moments_μB": {"Sc": {"from": 0.01, "to": 0.19}}}, "list_of_orders": [{"order": "the ground state's order (spins opposed in all of the Sc1–Sc1 pairs at 3.75 Å and all at 10.47 Å)", "energy_meV_per_magnetic_atom": -3.0}, {"order": "spins opposed in all of the Sc1–Sc1 pairs at 3.75 Å and none at 10.47 Å", "energy_meV_per_magnetic_atom": -2.9}, {"order": "spins opposed in none of the Sc1–Sc1 pairs at 3.75 Å and all at 10.47 Å", "energy_meV_per_magnetic_atom": -0.6}, {"order": "parallel spins", "energy_meV_per_magnetic_atom": 0}]}, "ground_state": {"method": "r²SCAN", "program": "dft", "energy_above_hull_meV_per_atom": 38}, "notes_on_the_results": {"notes": ["By their coarse meshes of k-points, the list's energies can be several meV off.", "The magnetic order is undecided, since the lowest states are too close to rank with confidence. One of them has a net moment of 0.6 μB per formula unit, and the values are for another. Spins are parallel out to 3.52 Å, and opposed in all of the Sc1–Sc1 pairs at 3.75 Å and in none at 4.98 Å. The spins form alternating (001) layers, 3.8 to 10.5 Å apart. DFT often gives a metal weak moments that the real one lacks, so this one's may not be real.", "This is the lowest state found from 13 collinear starts. The list's distances and energies, per magnetic atom, are from rougher runs with fewer k-points, on the structure relaxed from parallel spins. With the full k-points, and relaxed only where that promised a gain, this state lies 3.1 meV per magnetic atom below parallel spins. Relaxing this order promised next to no gain, so its structure is the one to which the parallel start relaxed. The list leaves out the state without moments, which lies at +7.3. The atoms that count as magnetic here are half of the Sc."]}}